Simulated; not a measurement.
{"formula": "Rh12GaB6", "space_group": "Im-3", "property": "relaxed structure and formation energy", "method": {"name": "r²SCAN", "program": "dft", "known_error": "On alloys and other crystals with few anions or none in our tests, it missed measured formation enthalpies by 0.05 eV per atom and volumes by 1.5% on average. Its competing phases and elements may have used any of our builds. Put on one zero, their energies agreed within 0.13 meV per atom in nine of ten, but about one magnetic run in fifty ended in another state."}, "notes": ["A learned potential took the relaxation's first steps, and DFT finished it. No distortion of lower symmetry was looked for, except any that an order of spins or orbitals brings, so the crystal may be unstable against one.", "The hull is built from a list of measured and predicted phases of these elements, in the same method. Most of those were relaxed by a learned potential and then loosely by DFT, which in a few left the potential's cell as it was.", "In our tests the cohesive energies of 22 transition metals missed by 0.4 eV per atom on average, and a compound carries its elements' errors in proportion.", "The states at the Fermi level are averaged over about 0.1 eV.", "Our list of phases has no other structure of this formula, so none was compared."], "caution": "Some of these results are doubtful; see the notes after them.", "structure": {"cell": {"a": 7.58}, "sites": [["Rh", "24g", 0, 0.1823, 0.3079], ["Ga", "2a", 0, 0, 0], ["B", "12e", 0.1199, 0, 0.5]], "relaxed_in": "r²SCAN", "before_relaxation": {"source": "a calculated one from the Alexandria database", "space_group": "Im-3", "cell": {"a": 7.647}, "sites": [["Rh", "24g", 0, 0.1827, 0.3077], ["Ga", "2a", 0, 0, 0], ["B", "12e", 0.1191, 0, 0.5]]}}, "values": {"formation_energy_eV_per_atom": -0.342, "energy_above_hull_meV_per_atom": 33, "cohesive_energy_eV_per_atom": 5.88, "band_gap_eV": 0.0, "states_at_fermi_level_per_eV_per_atom": 0.66, "unenhanced_sommerfeld_coefficient_mJ_per_K2_per_mol_of_atoms": 1.55, "density_g_per_cm3": 10.44, "volume_Å3_per_atom": 11.46, "magnetic_order": "ferromagnetic", "kind_of_order_is_decided_in_this_method": false, "net_moment_μB_per_formula_unit": 2.26, "dimensions_of_bonding": 3, "is_polar": false, "nearest_neighbours_Å": {"B–B": 1.82, "Rh–B": 2.09, "Rh–Ga": 2.71}, "neighbours": {"Rh": "3 B (1 at 2.09 and 2 at 2.20 Å), 1 Ga at 2.71 Å and 10 Rh at 2.76 to 2.91 Å [1 more B at 2.80 Å]", "Ga": "12 Rh at 2.71 Å [icosahedron]", "B": "1 B at 1.82 Å and 6 Rh (2 at 2.09 and 4 at 2.20 Å)"}, "lowest_mixture_of_other_formulas": [{"formula": "Rh2B", "space_group": "P2_1/m", "share_of_atoms": 0.632, "formation_energy_eV_per_atom": -0.316, "structure_is_from": "our own calculations"}, {"formula": "Rh3B2", "space_group": "P6_3/mmc", "share_of_atoms": 0.263, "formation_energy_eV_per_atom": -0.376, "structure_is_from": "our own calculations"}, {"formula": "RhGa", "space_group": "Pm-3m", "share_of_atoms": 0.105, "formation_energy_eV_per_atom": -0.727, "structure_is_from": "the Materials Project"}], "energy_above_that_mixture_meV_per_atom": 33}, "notes_on_the_results": {"notes": ["The formation energy is relative to fcc Rh, α-Ga and α-rhombohedral B.", "The magnetic order is undecided, since the lowest states are too close to rank with confidence. DFT often gives a metal weak moments that the real one lacks, so this one's may not be real."]}, "run_times": {"relaxation_and_ground_state": ["The learned potential PET-MAD, first guess at the structure, which DFT may not use (19 atoms): 14 s on 4 vCPUs (Intel Xeon).", "r²SCAN single point, 4 runs (19 atoms): from 10 s (4×4×4 k-mesh, spin-polarised) to 15 s (8×8×8 k-mesh) on 4 vCPUs, summing to 47 s.", "r²SCAN single point, 26 runs (spin-polarised): from 9 s (38 atoms, 108 k-points, light settings) to 80 s (19 atoms, 6×6×6 k-mesh, light settings) on 16 vCPUs (AMD EPYC), summing to 14 min.", "r²SCAN relaxation (19 atoms, 6×6×6 k-mesh, spin-polarised, 5 steps): 11 s on 16 vCPUs (AMD EPYC).", "r²SCAN single point with band energies (19 atoms, 8×8×8 k-mesh, bands at 57 k-points, spin-polarised): 20 s on 16 vCPUs (AMD EPYC).", "Together these used 3.8 vCPU-hours."]}}